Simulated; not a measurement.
{"formula": "SnB2O3F2", "space_group": "P31m", "property": "lattice thermal conductivity", "of": {"temperature_K": 600}, "method": {"name": "the phonons' Boltzmann equation with three-phonon, four-phonon and isotope scattering, and wave-like tunnelling between branches, on forces from r²SCAN+rVV10", "program": "The DFT code, phono3py 4.13 and FourPhonon 1.3, with our own scripts for the force constants", "known_error": "In our test of r²SCAN+rVV10 near 300 K on 14 crystals of layers or chains, and none of molecules, it was typically a factor of 1.4 from the measured value, and mostly too high."}, "notes": ["The crystal is taken as perfectly ordered, and any mixing of its elements on one kind of site, as in a solid solution, would usually lower the conductivity, and greatly if their masses differ widely.", "The conductivity is a mean over directions, for the perfect lattice as it is at 0 K, whether or not that survives to this temperature.", "The force constants were fitted to the forces in 170 randomly displaced supercells, with Born charges found by perturbation theory with r²SCAN.", "Across weak bonds the value is the least sure: in three layered crystals, other random supercells moved it by 11 to 24%, and the ratio of the best direction to the worst by up to 37%.", "The strongest bonds set the cubic forces' share, which says little of a loosely held atom.", "The carriers' medians are weighted by the heat that each mode carries, and that of the free path needn't be the product of the other two. These medians follow whichever modes still carry the heat, so more scattering can raise them.", "The carriers' speed along a direction is only its part that way, and the figures that name no direction are of the mean.", "Branches are counted from the lowest at each wavevector.", "The phonons' mesh has 1,331 wavevectors, and a listed mode's share of the heat is that of all its equivalent wavevectors together. The modes nearest Γ also stand for the longer waves that the mesh misses, so their shares, and those of the lowest frequencies, depend on the mesh.", "Tunnelling between branches is in the conductivity, and is left out of the shares of the heat and of the medians.", "The grains' walls are taken to scatter every phonon. The values by axis within one grain have the bulk crystal's tunnelling.", "Wavevectors q are in the reciprocal axes of the conventional cell.", "The values leave out spin–orbit coupling.", "The remaining notes are on the crystal's structure and ground state.", "The gap in r²SCAN+rVV10 is typically 20 to 30% too narrow, by our tests."], "values": {"conductivity_W_per_m_K": 5.6, "conductivity_by_axis_W_per_m_K": {"a": 7.3, "b": 7.3, "c": 2.2}, "isotopically_pure_conductivity_W_per_m_K": 5.7, "conductivity_in_100_nm_grains_W_per_m_K": 4.2, "conductivity_by_axis_within_one_100_nm_grain_W_per_m_K": {"a": 5.6, "b": 5.6, "c": 1.3}, "frequency_below_which_heat_is_carried_in_100_nm_grains_cm-1": {"50%": 143, "90%": 681}, "percent_of_heat_by_the_lowest_three_branches_in_100_nm_grains": 49, "lattice_thermal_diffusivity_mm2_per_s": 1.6, "isochoric_heat_capacity_MJ_per_m3_K": 3.42, "heat_carriers": {"median_free_path_nm": 13, "median_speed_km_per_s": 3.0, "median_lifetime_ps": 4.1, "percent_of_heat_capacity_that_carries_half_the_heat": 1.0}, "heat_carriers_along_the_best_direction": {"median_speed_km_per_s": 2.4, "median_lifetime_ps": 3.0, "percent_of_heat_capacity_that_carries_half_the_heat": 1.3}, "heat_carriers_along_the_worst_direction": {"median_speed_km_per_s": 2.8, "median_lifetime_ps": 15, "percent_of_heat_capacity_that_carries_half_the_heat": 0.1}, "frequency_below_which_heat_is_carried_cm-1": {"50%": 73, "90%": 654}, "percent_of_heat_by_frequency_cm-1": {"0 to 100": 59, "100 to 200": 10, "200 to 300": 6, "300 to 400": 3, "400 to 500": 2, "500 to 600": 8, "600 to 700": 6, "700 to 800": 2, "over 800": 3}, "percent_of_heat_by_branch": {"1": 17, "2": 19, "3": 26, "4": 3, "5": 3, "6": 1, "7 to 24": 30}, "modes_that_carry_the_most_heat": [{"branch": 3, "at": "q = (1/11, 0, 0)", "equivalent_wavevectors": 6, "frequency_cm-1": 56, "speed_km_per_s": 6.6, "lifetime_ps": 26, "percent_of_heat": 9.5}, {"branch": 3, "at": "q = (1/11, 0, 1/11)", "equivalent_wavevectors": 12, "frequency_cm-1": 61, "speed_km_per_s": 6.1, "lifetime_ps": 11, "percent_of_heat": 5.7}, {"branch": 2, "at": "q = (1/11, 0, 0)", "equivalent_wavevectors": 6, "frequency_cm-1": 34, "speed_km_per_s": 4.0, "lifetime_ps": 37, "percent_of_heat": 4.9}, {"branch": 2, "at": "q = (1/11, 0, 1/11)", "equivalent_wavevectors": 12, "frequency_cm-1": 38, "speed_km_per_s": 3.6, "lifetime_ps": 24, "percent_of_heat": 4.4}, {"branch": 3, "at": "q = (0, 0, 1/11)", "equivalent_wavevectors": 2, "frequency_cm-1": 29, "speed_km_per_s": 4.4, "lifetime_ps": 71, "percent_of_heat": 3.3}, {"branch": 1, "at": "q = (1/11, 0, 0)", "equivalent_wavevectors": 6, "frequency_cm-1": 24, "speed_km_per_s": 3.0, "lifetime_ps": 43, "percent_of_heat": 3.3}, {"branch": 1, "at": "q = (1/11, 0, 1/11)", "equivalent_wavevectors": 12, "frequency_cm-1": 26, "speed_km_per_s": 2.8, "lifetime_ps": 15, "percent_of_heat": 1.6}, {"branch": 3, "at": "q = (1/11, 0, 2/11)", "equivalent_wavevectors": 12, "frequency_cm-1": 73, "speed_km_per_s": 4.7, "lifetime_ps": 5.9, "percent_of_heat": 1.4}], "heat_capacity_weighted_anharmonic_linewidth_percent_of_frequency": 2.4, "cubic_forces_at_classical_thermal_displacements_percent_of_harmonic": 17, "four_phonon_percent_of_heat_carrying_phonons_scattering": 11, "tunnelling_percent_of_conductivity": 8}, "structure": {"cell": {"a": 4.497, "c": 4.67}, "sites": [["Sn", "1a", 0, 0, 0], ["B", "2b", "1/3", "2/3", 0.4104], ["O", "3c", 0.3924, 0, 0.3059], ["F", "2b", "1/3", "2/3", 0.7148]], "relaxed_in": "r²SCAN+rVV10", "starting_structure": "a calculated one from the Open Quantum Materials Database"}, "ground_state": {"method": "r²SCAN+rVV10", "program": "dft", "energy_above_hull_meV_per_atom": 0, "magnetic_order": "none"}, "notes_on_the_results": {"notes": ["The conductivity would be 11% higher without four-phonon scattering, and unchanged in the relaxation-time approximation.", "Our own correction for the longest sound waves, which phono3py's mesh samples poorly, gives 13% of the conductivity.", "Tunnelling isn't calculated again for the mean values without four-phonon scattering, with one isotope of each element and in grains, but is held at 0.45 W/(m K).", "By the fitted force constants, the lowest optical mode at Γ is 126 cm⁻¹, moving the atoms mostly perpendicular to c, with 46% of its kinetic energy on Sn, 27% on O and 18% on F; and the lowest mode of the waves that double the cell, at A, is 64 cm⁻¹, moving the atoms mostly perpendicular to c, with 74% of its kinetic energy on Sn and 13% on O.", "A separate calculation of its harmonic spectrum, by frozen waves, found no imaginary mode at its own wavevectors."]}, "run_times": {"this_property": ["Drawing of randomly displaced supercells: 1 s on 4 vCPUs (AMD EPYC).", "r²SCAN+rVV10 single point, 146 runs: from 5 s (24 atoms, 9 k-points) to 16 s (40 atoms, 9 k-points) on 4 vCPUs (AMD EPYC), summing to 23 min.", "r²SCAN+rVV10 single point, 28 runs (40 atoms): from 4 s to 9 s (both of those: 12 k-points) on 16 vCPUs (AMD EPYC), summing to 3.0 min.", "r²SCAN DFPT permittivity and Born charges with their ground state (8 atoms, 5×5×5 k-mesh, further k-points of its own for the field's response): 7 s on 4 vCPUs (AMD EPYC).", "phono3py and FourPhonon, phonon Boltzmann transport with three-phonon scattering and randomly sampled four-phonon processes, after a fit of force constants to given forces (8 atoms, 1,331 three-phonon q-points): 4.6 min on 16 vCPUs (AMD EPYC).", "Together these used 3.6 vCPU-hours."]}}